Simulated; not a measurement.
{"formula": "GeO2", "space_group": "P4_2/mnm", "property": "surface energy and band edges", "of": {"face": "(1 1 0)", "termination": "O, with Ge2O2 at 1.21 Å beneath it as cut"}, "method": {"name": "r²SCAN on a slab, with HSE06 for the band edges that are marked so", "program": "dft", "known_error": "In our tests on ten faces, ionisation energies were on average 0.4 eV off in HSE06 and 0.8 in r²SCAN, and up to 1.1 and 1.7 too low (MgO), and seven faces' affinities 0.3 and 0.4 eV off on average, and up to 0.9 and 1.2; the surface energy is untested."}, "notes": ["The band edges are the crystal's own, and leave out the face's states in the gap.", "The cut breaks 11.2 Ge–O (1.91 Å) bonds per nm², for the two new faces together.", "The slab is bare and stoichiometric. A learned potential (PET-OMat) chose its cut and starting positions, from which r²SCAN relaxed it, with its middle held. A reconstruction may have been missed.", "The remaining notes are on the crystal's structure and ground state.", "The gap in r²SCAN is typically 20 to 30% too narrow, by our tests."], "values": {"surface_energy_J_per_m2": 1.19, "ionisation_energy_eV": 8.45, "electron_affinity_eV": 5.94, "ionisation_energy_hse06_eV": 9.39, "electron_affinity_hse06_eV": 5.65, "gap_at_face_eV": 2.24, "filled_surface_states_above_valence_top_eV": 0.28, "tensile_surface_stress_averaged_over_directions_N_per_m": 1.4, "outer_atoms_move_out_from_slab_middle_A": {"O": 0.06}}, "structure": {"cell": {"a": 4.411, "c": 2.87}, "sites": [["Ge", "2a", 0, 0, 0], ["O", "4f", 0.306, 0.306, 0]], "relaxed_in": "r²SCAN", "starting_structure": "a measured one from the Crystallography Open Database", "slab": {"atoms": 42, "thickness_A": 21.8, "surface_cell": {"a": 2.87, "b": 6.24, "gamma": 90.0}}}, "ground_state": {"method": "r²SCAN", "program": "dft", "energy_above_hull_meV_per_atom": 0, "magnetic_order": "none"}, "run_times": {"this_property": ["The learned potential PET-OMat, screening and relaxations of candidate slabs, 3 runs (at most 128 atoms): from 31 s (1 face) to 4.1 min (12 faces) on 16 vCPUs, summing to 5.9 min.", "r²SCAN relaxation in a fixed cell, 6 runs (cell with vacuum): from 19 s (30 atoms, 18 k-points, 4 steps) to 1.9 min (54 atoms, 12 k-points, 7 steps) on 16 vCPUs (AMD EPYC), summing to 6.1 min.", "r²SCAN single point, 10 runs: from 2 s (6 atoms, 210 k-points) to 44 s (42 atoms, 28 k-points, cell with vacuum) on 4 vCPUs (AMD EPYC), summing to 3.1 min.", "r²SCAN single point, 3 runs (21 k-points, cell with vacuum): from 19 s (36 atoms) to 52 s (54 atoms) on 16 vCPUs, summing to 2.0 min.", "r²SCAN single point with band energies, 3 runs (cell with vacuum): from 47 s (42 atoms, 28 k-points, bands at 34 k-points) to 2.8 min (54 atoms, 21 k-points, bands at 27 k-points) on 16 vCPUs, summing to 5.3 min.", "r²SCAN single point with band energies, 2 runs (6 atoms, bands at 1 k-point): 2 s (200 k-points) and 2 s (175 k-points) on 4 vCPUs (AMD EPYC).", "HSE06 single point, 4 runs: from 5 s (6 atoms, 200 k-points) to 3.3 min (36 atoms, 10 k-points, cell with vacuum) on 16 vCPUs, summing to 6.3 min.", "Together these used 7.0 vCPU-hours.", "These runs were for 3 cuts of its faces together."]}}